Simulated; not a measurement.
{"formula": "YMnInTe3", "space_group": "P2_1/m", "property": "orbital make-up of the electronic states", "method": {"name": "r²SCAN+rVV10, with Löwdin's projections of the states", "program": "our DFT code", "known_error": "In our tests on 61 crystals, our DFT code and VASP agreed within 0.05 eV on a centre and 1 point on a share nine times in ten, but another choice of orbitals often changes a share by 10 to 60% of itself, and typically moves a centre by 0.1 eV, or by 0.3 for an early metal's d and 0.7 for a metal's p."}, "notes": ["Our DFT code projects the states on free atoms' orbitals, made orthogonal by Löwdin's method, and our own script averages over energy, so counts and shares are approximate.", "A shell's centre is the mean energy of the middle 80% of its filled states, over all its element's atoms, and its marks are the means around their 10% and 90% points. Its count includes its share of the bonds, so a formally empty shell has one too.", "Energies are from the valence-band top, and states are counted down to −12 eV, or −17 for Y 4d, In 5s, In 5p, Te 5s and Te 5p. A shell may have gaps between its marks, so its centre is a mean and needn't be a level. Weight in a distant band can pull a mark far out, and the centre too.", "The shares of the highest filled and the lowest empty state are means over any states that are degenerate with them. Those within 0.3 eV can differ, since a flatter band nearby can outweigh that state.", "The rest of the states lies in shells that aren't named, such as most elements' outer s, or in no orbital, as between the atoms. Most metals' empty p shells aren't projected on, so their neighbours' counts and shares take in part of that weight.", "The d shell of Y is wide enough to take in part of the neighbours' states, so its weight in the filled states can be too high.", "These states are calculated without spin–orbit coupling, which would split In 5p and Te 5p.", "The remaining notes are on the crystal's structure and ground state.", "Without a U, the gap in r²SCAN+rVV10 of a compound with moments on an open d shell can be several times too narrow.", "r²SCAN+rVV10 can choose the wrong magnetic order, or give one to a crystal that really has none."], "caution": "The crystal's structure or ground state is in some doubt; see the notes after the results.", "values": {"filled_shells": {"Y 4d": {"electrons_per_atom": 1.9, "centre_eV": null, "lower_mark_eV": null, "upper_mark_eV": -1.2}, "Mn 3d": {"electrons_per_atom": 5.4, "centre_eV": -3.67, "lower_mark_eV": -4.6, "upper_mark_eV": -1.8}, "In 5s": {"electrons_per_atom": 1.9, "centre_eV": -3.52, "lower_mark_eV": -5.6, "upper_mark_eV": -0.8}, "In 5p": {"electrons_per_atom": 1.1, "centre_eV": null, "lower_mark_eV": null, "upper_mark_eV": -1.7}, "Te 5s": {"electrons_per_atom": 1.8, "centre_eV": -11.17, "lower_mark_eV": -11.7, "upper_mark_eV": -9.1}, "Te 5p": {"electrons_per_atom": 4.6, "centre_eV": -2.67, "lower_mark_eV": -4.7, "upper_mark_eV": -1.2}}, "shares_within_0.3_eV_of_the_valence_band_top_percent": {"Te 5p": 60, "In 5s": 27, "Y 4d": 4, "Mn 3d": 3, "In 5p": 2, "Te 5s": 1, "the rest": 2}, "shares_within_0.3_eV_of_the_conduction_band_bottom_percent": {"Mn 3d": 44, "Y 4d": 34, "Te 5p": 6, "In 5p": 6, "Te 5s": 1, "the rest": 9}, "shares_of_the_highest_filled_state_percent": {"Te 5p": 62, "In 5s": 30, "Mn 3d": 2, "In 5p": 1, "Te 5s": 1, "Y 4d": 1, "the rest": 3}, "shares_of_the_lowest_empty_state_percent": {"Y 4d": 47, "Mn 3d": 33, "In 5p": 5, "Te 5p": 5, "the rest": 9}}, "structure": {"cell": {"a": 9.341, "b": 4.383, "c": 10.013, "beta": 105.4}, "sites": [["Y", "2e", 0.1683, 0.25, 0.1432], ["Mn", "2e", 0.5778, 0.25, 0.5978], ["In", "2e", 0.6977, 0.25, 0.2142], ["Te", "2e", 0.0525, 0.25, 0.8283], ["Te", "2e", 0.282, 0.25, 0.4725], ["Te", "2e", 0.6048, 0.25, 0.8734]], "relaxed_in": "r²SCAN+rVV10", "starting_structure": "a calculated one from the Open Quantum Materials Database"}, "ground_state": {"method": "r²SCAN+rVV10", "program": "our DFT code", "energy_above_hull_meV_per_atom": 33, "magnetic_order": "antiferromagnetic"}, "notes_on_the_results": {"notes": ["Part of Y 4d lies far down, among the s bands, which pull its lower mark down to −9.3 eV, and can pull its centre too, which comes out at −3.01 eV, so neither is given as a value.", "Part of In 5p lies far down, among the s bands, which pull its lower mark down to −11.2 eV, and can pull its centre too, which comes out at −4.41 eV, so neither is given as a value.", "The remaining notes are on the crystal's structure and ground state.", "The crystal's relaxation moved far from the starting structure."]}, "run_times": {"this_property": ["Our DFT code, r²SCAN+rVV10 single point with density of states (12 atoms, 84 k-points, 468-point k-mesh for the density of states, spin-polarised): 4.2 min on 16 vCPUs (Intel Xeon)."]}}